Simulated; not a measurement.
{"reaction": "SiCl(OiPr)3 → Si(OiPr)3 + Cl", "what": "Loss of Cl from chlorotriisopropoxysilane as a radical, in the gas", "ligands": {"OiPr": "isopropoxo"}, "about": "Each species is calculated as one uncharged molecule in vacuum, in its lowest form found, whatever its form in a real solid, liquid or vapour. Molecules are chosen to fill series, and some have never been made.", "series": ["Loss of Cl from MCl(OiPr)3 as a radical, in the gas", "Loss of X from Si(OiPr)3X as a radical, in the gas", "Loss of Cl from SiClZ3 as a radical, in the gas", "Loss of Cl from SiClₙ(OiPr)₄₋ₙ as a radical, in the gas"], "method": {"program": "The DFT code, in Gaussian basis sets, with all electrons and scalar relativity (X2C).", "structures": "Shapes, conformers and spins were searched with the learned potential OrbMol-v2. The lowest few of each spin were then relaxed in PBE0-D3(BJ), which also gave the harmonic vibrations. That used x2c-TZVPPall on C and H, and the energies' basis on other atoms.", "energies": "Single points on those structures, each with a search for lower electronic states, in x2c-TZVPPall (quadruple zeta from K on) with added diffuse functions, and with no counterpoise correction. Open shells are unrestricted, and so is a singlet where that lowers it. Each species has the spin that is lowest in ωB97M-V, which is the main method. ωB97M(2) is a double hybrid.", "CCSD(T)": "On restricted Hartree–Fock orbitals, in x2c-TZVPPall, plus MP2's change on going to x2c-QZVPPall with added diffuse functions. Hf to Hg instead have cc-pwCVTZ-PP and cc-pwCVQZ-PP, with core potentials. The valence is correlated, with any shells just under it, and the rest is frozen. It isn't extrapolated to a complete basis.", "thermal_terms": "An ideal gas at 1 bar, of rigid rotors with PBE0-D3(BJ)'s unscaled harmonic vibrations. The entropy of modes under about 100 cm⁻¹ is damped by Grimme's formula. Only one conformer counts, so entropies and free energies of floppy molecules are rough. All the methods share these terms, and the spin–orbit shift.", "charges_and_bond_orders": "Intrinsic charges and spin populations come from the DFT code's own form of intrinsic atomic orbitals, and bond orders are Wiberg–Mayer indices in similar orbitals.", "spin_orbit_coupling": "Only degenerate radicals' first-order lowering is counted, from their PBE0 orbitals, or for a free atom from the DFT code's built-in PBE atom."}, "check_against_measurements": "On 36 measured main-group bond enthalpies (nearly all to H, halogens or alkyls, and none of them to Ga or In), ωB97M-V is off by a mean of 10 kJ/mol (3.1%), and passes the marks that were set beforehand. Its changes between like molecules are 18% off, and 40 of the 40 clear ones have the right sign. The other methods' mean errors are PBE0-D3(BJ) 4.7% on 39, r²SCAN-D4 5.4% on 39, ωB97M(2) 3.3%, CCSD(T) 3.3% on 38. Cases that the two ωB97M functionals were probably fitted to don't count for those.", "check_of_the_search": "Of 139 random reactions that were searched again, with 2.5 times the effort and other random starts, 0 of 263 species and 2 of 32 saddles came out over 4 kJ/mol lower. The largest fall in a barrier was 41 kJ/mol (13%). The reaction enthalpies moved by a mean of 0.1 kJ/mol (0.04%). That leaves out 1 whose repeat hadn't ended.", "products_less_reactants": {"enthalpy_at_298_K_kJ_per_mol": {"ωB97M-V": 517.3, "PBE0-D3(BJ)": 496.2, "r²SCAN-D4": 494.6, "ωB97M(2)": 508.8, "CCSD(T)": 503.9}, "agreement": "The 5 values agree on its sign. They span 23 kJ/mol, or 4% of ωB97M-V's.", "its_parts_kJ_per_mol": {"ωB97M-V electronic energy": 525.8, "spin–orbit shift": -3.7, "PBE0-D3(BJ) zero-point energy": -7.5, "heating to 298 K": 2.7}, "PBE0-D3(BJ)_entropy_at_298_K_J_per_mol_K": 150, "ωB97M-V_Gibbs_energy_at_1_bar_kJ_per_mol": {"298 K": 473, "500 K": 442, "700 K": 411}, "D3(BJ)_dispersion's_part_of_PBE0's_value_kJ_per_mol": 7.6}, "the_broken_bond_in_PBE0-D3(BJ)": {"ligand": "Cl", "distances_Å": {"Si–Cl": 2.069}, "bond_order": 0.81, "relaxed_force_constant_N_per_m": 249, "ligand's_intrinsic_charge_e": -0.37, "ligand's_Bader_charge_e": -0.79, "electronic_energy_to_part_the_unrelaxed_fragments_kJ_per_mol": 506, "their_relaxation_afterwards_kJ_per_mol": {"the rest": -2, "the ligand": 0}}, "ceilings_on_the_rate": {"method": "A rough ceiling, as no path was searched: the equilibrium constant, times the rate at which the two products would rejoin if every collision of hard spheres 5 Å across did so, and at most kT/h. A barrier to rejoining, a change of spin or the need to line up makes the real rate lower, perhaps by powers of ten. It's the forward rate alone, in the high-pressure limit, so a small molecule at a reactor's pressure can be far slower, and a surface far faster. The rates aren't checked against measurements, and an error of 10 kJ/mol changes one 8-fold at 300 °C. The methods share their entropies, whose error can be tenfold too, and isn't in the spread.", "200 °C": {"log10_of_the_rate_per_s": {"ωB97M-V": -39.4, "PBE0-D3(BJ)": -37.0, "r²SCAN-D4": -36.9, "ωB97M(2)": -38.4, "CCSD(T)": -37.9}, "spread_across_methods_in_powers_of_ten": 2.5, "in_ωB97M-V": {"set_by": "the products' parting", "ΔH_kJ_per_mol": 518, "log10_of_the_prefactor_of_exp(−ΔH/RT)_per_s": 17.8}}, "300 °C": {"log10_of_the_rate_per_s": {"ωB97M-V": -29.4, "PBE0-D3(BJ)": -27.5, "r²SCAN-D4": -27.4, "ωB97M(2)": -28.6, "CCSD(T)": -28.2}, "spread_across_methods_in_powers_of_ten": 2.1, "in_ωB97M-V": {"set_by": "the products' parting", "ΔH_kJ_per_mol": 518, "log10_of_the_prefactor_of_exp(−ΔH/RT)_per_s": 17.8}}, "400 °C": {"log10_of_the_rate_per_s": {"ωB97M-V": -22.4, "PBE0-D3(BJ)": -20.8, "r²SCAN-D4": -20.7, "ωB97M(2)": -21.8, "CCSD(T)": -21.4}, "spread_across_methods_in_powers_of_ten": 1.8, "in_ωB97M-V": {"set_by": "the products' parting", "ΔH_kJ_per_mol": 518, "log10_of_the_prefactor_of_exp(−ΔH/RT)_per_s": 17.8}}}, "species": [{"species": "SiCl(OiPr)3", "name": "chlorotriisopropoxysilane", "formula": "C9H21ClO3Si", "spin": "singlet", "starts_relaxed": {"by the learned potential": 48, "by DFT, until clearly higher": 2}, "in_PBE0-D3(BJ)": {"bonds_to_the_centre": [{"ligand": "Cl", "count": 1, "distances_Å": {"Si–Cl": 2.069}, "bond_order": 0.81, "relaxed_force_constant_N_per_m": 249, "ligand's_intrinsic_charge_e": -0.37}, {"ligand": "OiPr", "count": 3, "distances_Å": {"Si–O": 1.613}, "bond_order": 0.8, "relaxed_force_constant_N_per_m": 520, "ligand's_intrinsic_charge_e": -0.43}], "angles_degrees": {"Cl–Si–O": [109], "O–Si–O": [110]}, "centre's_charge_e": {"intrinsic": 1.66, "Bader": 3.21}, "dipole_moment_D": 0.22, "highest_filled_level_eV": -8.32, "orbital_gap_eV": 8.11, "zero_point_energy_kJ_per_mol": 787.4, "entropy_at_298_K_J_per_mol_K": 584, "strongest_harmonic_infrared_bands_[cm⁻¹,km/mol]": [[1099, 807], [1148, 471], [1202, 130], [3134, 112], [3140, 109]], "atoms_Å": "Si 0.000 0.000 0.000; Cl 1.348 1.534 0.333; C -1.741 -0.843 2.933; C -1.377 0.471 2.278; C -2.370 1.572 2.572; O -1.333 0.294 0.860; H -1.768 -0.733 4.019; H -1.011 -1.612 2.679; H -2.725 -1.172 2.593; H -0.385 0.787 2.625; H -3.360 1.289 2.208; H -2.434 1.752 3.646; H -2.072 2.499 2.081; C -0.219 1.000 -3.703; C -0.872 1.040 -2.341; C -2.379 0.922 -2.405; O -0.345 -0.046 -1.575; H -0.583 1.819 -4.326; H 0.864 1.087 -3.612; H -0.450 0.056 -4.201; H -0.603 1.982 -1.847; H -2.661 -0.014 -2.891; H -2.802 1.750 -2.976; H -2.807 0.934 -1.403; C 1.646 -2.877 -1.143; C 1.915 -1.914 -0.007; C 2.617 -2.564 1.162; O 0.674 -1.388 0.470; H 1.121 -2.375 -1.956; H 1.030 -3.708 -0.793; H 2.584 -3.280 -1.530; H 2.531 -1.084 -0.374; H 2.006 -3.377 1.561; H 3.579 -2.974 0.851; H 2.789 -1.838 1.958"}}, {"species": "Si(OiPr)3", "name": "triisopropoxosilicon", "formula": "C9H21O3Si", "spin": "doublet", "⟨S²⟩_in_ωB97M-V": 0.751, "starts_relaxed": {"by the learned potential": 48, "by DFT, until clearly higher": 2}, "in_PBE0-D3(BJ)": {"bonds_to_the_centre": [{"ligand": "OiPr", "count": 2, "distances_Å": {"Si–O": 1.631}, "bond_order": 0.83, "relaxed_force_constant_N_per_m": 456, "ligand's_intrinsic_charge_e": -0.44}, {"ligand": "OiPr", "count": 1, "distances_Å": {"Si–O": 1.644}, "bond_order": 0.82, "relaxed_force_constant_N_per_m": 430, "ligand's_intrinsic_charge_e": -0.45}], "angles_degrees": {"O–Si–O": [106, 107, 114]}, "centre's_charge_e": {"intrinsic": 1.32, "Bader": 2.46}, "centre's_intrinsic_spin_population": 0.76, "dipole_moment_D": 1.22, "highest_filled_level_eV": -5.6, "orbital_gap_eV": 3.92, "zero_point_energy_kJ_per_mol": 779.8, "entropy_at_298_K_J_per_mol_K": 569, "strongest_harmonic_infrared_bands_[cm⁻¹,km/mol]": [[1043, 160], [1059, 613], [1147, 404], [3050, 110], [3134, 193]], "atoms_Å": "Si 0.000 0.000 0.000; C -2.018 -2.188 -1.546; C -0.788 -2.522 -0.727; C -0.916 -3.841 -0.002; O -0.560 -1.510 0.259; H -1.899 -1.229 -2.053; H -2.898 -2.132 -0.903; H -2.190 -2.955 -2.303; H 0.083 -2.554 -1.390; H -0.021 -4.043 0.587; H -1.774 -3.819 0.673; H -1.056 -4.657 -0.714; C -2.377 3.062 0.481; C -2.051 1.623 0.810; C -3.286 0.749 0.880; O -1.171 1.136 -0.201; H -3.037 3.490 1.238; H -2.877 3.121 -0.487; H -1.467 3.661 0.435; H -1.534 1.587 1.777; H -3.804 0.754 -0.081; H -3.017 -0.280 1.122; H -3.972 1.117 1.645; C 0.258 1.283 -3.306; C 1.233 1.107 -2.162; C 2.656 0.901 -2.631; O 0.850 -0.035 -1.397; H 0.266 0.397 -3.944; H -0.752 1.431 -2.923; H 0.530 2.149 -3.913; H 1.191 1.997 -1.523; H 2.995 1.759 -3.215; H 2.718 0.009 -3.258; H 3.327 0.771 -1.782"}}, {"species": "Cl", "name": "chlorine atom", "formula": "Cl", "smiles": "[Cl]", "spin": "doublet", "⟨S²⟩_in_ωB97M-V": 0.752}], "run_times": ["search over shapes, conformers and spins, with the learned potential OrbMol-v2, 2 runs (34 to 35 atoms): 196 to 320 s each on 4 vCPUs (AMD EPYC).", "PBE0-D3(BJ) relaxations and vibrations, in the DFT code, 2 runs (34 to 35 atoms): 269 to 290 s each on 16 vCPUs (AMD EPYC).", "single points in four functionals, with PBE0's charges and bond orders, in the DFT code, 2 runs (34 to 35 atoms): 139 to 201 s each on 16 vCPUs (AMD EPYC).", "PBE0-D3(BJ) relaxations and vibrations, in the DFT code (1 atoms): 5 s on 4 vCPUs (Intel Xeon).", "single points in four functionals, with PBE0's charges and bond orders, in the DFT code (1 atoms): 7 s on 4 vCPUs (Intel Xeon).", "CCSD(T) in a triple-zeta basis, and MP2 in a quadruple-zeta one, in the DFT code, 2 runs (34 to 35 atoms): 56 to 165 s each on one H200.", "CCSD(T) in a triple-zeta basis, and MP2 in a quadruple-zeta one, in the DFT code (1 atoms): 4 s on 4 vCPUs (AMD EPYC).", "PBE0-D3(BJ) single points of the two unrelaxed fragments, in the DFT code (34 atoms): 17 s on 8 vCPUs (AMD EPYC)."]}